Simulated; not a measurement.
{"formula": "Sc2CrRu5B2", "space_group": "P4/mbm", "property": "optical response and colour of a metal", "method": {"name": "r²SCAN", "program": "dft", "known_error": "In our tests on 21 metals, its reflectance near 633 nm missed the measured one by 4 percentage points in the median, but by 19 to 28 in copper, TiN and AuAl₂, and in an earlier test by 38 in VN."}, "notes": ["The spectrum is that of independent particles, without local fields or spin–orbit coupling. The free electrons' damping isn't calculated, but taken as 0.1 eV. The transitions between bands are smeared by 0.1 eV, and their lifetimes, which would smooth peaks and dips, are left out.", "A reflectance is a flat surface's at normal incidence, and the colour is that of its mirror reflection in daylight. They and ε are means over polarisations. The film is free-standing and has that mean ε, and the sunlight is AM1.5G. The sphere is far smaller than the wavelength, and a value for a range is a mean over photon energy. The dip is the lowest clear local minimum from 390 to 750 nm, and its place is only rough.", "The lowest plasmon is taken as the first energy at which ε₁ rises through zero with an ε₂ under 2, or under 5 if that zero is sharp. The strongest peak of energy loss can lie far higher. Over 8 eV ε₁ often grazes zero, so the plasmon can be many eV wide, and another zero could have counted. Its energy hasn't been tested against measurement."], "values": {"unscreened_plasma_energy_of_free_electrons_eV": 3.44, "least_unscreened_plasma_energy_over_polarisations_eV": 2.4, "polarisation_of_plasmon_and_onset": "along c", "lowest_plasmon_eV": 21.76, "interband_onset_eV": null, "reflectance_percent": {"450 nm": 56, "550 nm": 59, "633 nm": 61, "650 nm": 61}, "permittivity_at_633_nm": {"ε1": 1.3, "ε2": 34}, "dip_in_reflectance": {"wavelength_nm": 410, "reflectance_percent": 51}, "interband_ε2": {"0.5 eV": 44, "0.75 eV": 45, "1 eV": 40, "1.25 eV": 33, "1.5 eV": 40, "2 eV": 33, "3 eV": 19, "5 eV": 11}, "colour_CIELAB": {"L*": 81, "a*": 0, "b*": 3, "C*": 3}, "sunlight_absorbed_by_an_opaque_piece_percent": 40, "daylight_through_a_10_nm_film_percent": 15, "width_of_hyperbolic_range_eV": 0.0, "absorption_of_a_small_sphere_in_water_um2_per_um3": {"400 to 700 nm": 11, "700 to 1350 nm": 3.3}, "mean_interband_ε2_from_800_to_2500_nm": 40}, "structure": {"cell": {"a": 9.265, "c": 2.989}, "sites": [["Sc", "4g", 0.1742, 0.6742, 0], ["Cr", "2a", 0, 0, 0], ["Ru", "2c", 0, 0.5, 0.5], ["Ru", "8j", 0.0702, 0.2102, 0.5], ["B", "4g", 0.3765, 0.8765, 0]], "relaxed_in": "r²SCAN", "starting_structure": "a calculated one from the Alexandria database"}, "ground_state": {"method": "r²SCAN", "program": "dft", "energy_above_hull_meV_per_atom": 0, "magnetic_order": "none"}, "notes_on_the_results": {"notes": ["The free electrons' plasma energy is 3.44 eV (2.4 across c and 4.9 along c). The plasmon is given for light polarised along c, where the crystal conducts best. That polarisation's ε₁ first rises through zero at 1.06 eV, but with an ε₂ of 31 that is too damped to count as a plasmon. The lowest zero that is sharp, or has little loss, is the plasmon at 21.76 eV.", "For light polarised along c, the ε₂ of the transitions between bands is already over 1 at 0.3 eV, the lowest energy that is looked at, so no onset is given. A clear window, in which it stays under 1 just above the plasmon, is looked for only where the plasmon lies under 5 eV.", "At 633 nm, depending on the polarisation, it reflects 63% across c and 57% along c, a contrast of 6 points.", "The absorption of a small sphere of it in water has no strong, clear peak between 0.5 and 5 eV, but rises to 48 μm² per μm³ by 5 eV. The sphere's plasmon needs ε₁ near −3.5 and a small ε₂.", "From 0.42 eV to 1.06 eV, ε₁ is negative for one polarisation and positive for another, and that is the widest of several such stretches. But to count as hyperbolic it has to be larger in size than ε₂ in both, and no such range is 0.05 eV wide. Within that stretch it comes nearest at 0.64 eV, where ε is 30 + 47i across c and −37 + 50i along c."]}, "run_times": {"this_property": ["r²SCAN single point with independent-particle optics (20 atoms, 256 k-points, 285 bands, k·p interpolation between the k-points): 6.5 min on 4 vCPUs (AMD EPYC)."]}}